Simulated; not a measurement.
{"formula": "Ba3ScTi2O9", "space_group": "P-3m1", "property": "band gap", "method": {"name": "HSE06, without phonons or spin–orbit coupling", "program": "dft", "known_error": "In our tests HSE06 and r²SCAN disagreed on which magnets are half-metals, as on Co₂MnSi and Co₂FeSi, and we have no test of one spin's gap against measurement."}, "notes": ["HSE06 exaggerates a metal's splitting of the spins, and can make a half-metal of one that really has no such gap, or no moments.", "The calculation keeps the crystal's symmetry, so it could miss a gap that needs orbitals or charges to order, or atoms to pair.", "The remaining notes are on the crystal's structure and ground state.", "r²SCAN can give a metal moments that are too large, or that the real one lacks, and can choose the wrong order."], "caution": "The crystal's structure or ground state is in some doubt; see the notes after the results.", "structure": {"cell": {"a": 5.737, "c": 7.042}, "sites": [["Ba", "1a", 0, 0, 0], ["Ba", "2d", "1/3", "2/3", 0.3292], ["Sc", "1b", 0, 0, 0.5], ["Ti", "2d", "1/3", "2/3", 0.8257], ["O", "3e", 0.5, 0, 0], ["O", "6i", 0.1726, 0.8274, 0.6751]], "relaxed_in": "r²SCAN", "starting_structure": "a calculated one from the Alexandria database"}, "values": {"band_gap_eV": 0.0, "gap_of_one_spin_eV": 4.32, "sizes_of_the_largest_moments_within_atomic_spheres_μB": {"O": 0.23}}, "ground_state": {"method": "r²SCAN", "program": "dft", "energy_above_hull_meV_per_atom": 26, "band_gap_eV": 0.0, "magnetic_order": "ferromagnetic", "kind_of_order_is_decided_in_this_method": false}, "notes_on_the_results": {"notes": ["It is a half-metal in HSE06: the majority spin has a gap of 4.32 eV, with the Fermi level about 0.4 eV above the gap's lower edge.", "In r²SCAN it is a half-metal too.", "The remaining notes are on the crystal's structure and ground state.", "The magnetic order is undecided, since the lowest states are too close to rank with confidence.", "The ground state's Fermi level lies about 0.2 eV below a gap of about 2.7 eV, with 1 hole between them for every 15 atoms. The crystal's carriers and moments are those of holes in its anions' p bands. A functional without exact exchange spreads such holes too far, and so can a hybrid on the same symmetric structure. A real crystal would probably trap them, on single anions or in bonds between two, and not be a magnetic metal."]}, "run_times": {"this_property": ["HSE06 single point with band energies (15 atoms, 100 k-points, bands at 8 k-points, spin-polarised): 66 s on 16 vCPUs (AMD EPYC).", "PBEsol+U single point (15 atoms, 18 k-points, spin-polarised): 9 s on 4 vCPUs (AMD EPYC).", "HSE06 single point (15 atoms, 100 k-points, spin-polarised): 72 s on 16 vCPUs (AMD EPYC).", "Together these used 37 vCPU-minutes."]}}